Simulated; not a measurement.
{"formula": "Cu2C3N3H5I2", "space_group": "P-1", "property": "relaxed structure and formation energy", "method": {"name": "r²SCAN+rVV10", "program": "dft", "known_error": "On molecular and organic crystals with hydrogen in our tests, none with a Hubbard U, it put 14 formation energies 0.1 eV per atom below their measured enthalpies, and made volumes 5% too small, on average. Its competing phases and elements may have used any of our builds. Put on one zero, their energies agreed within 0.13 meV per atom in nine of ten, but about one magnetic run in fifty ended in another state."}, "notes": ["The values with spin–orbit coupling rest on a further run, with no atom moved. All the others leave it out.", "The hull is built from a list of measured and predicted phases of these elements, in the same method. Most of those were relaxed by a learned potential and then loosely by DFT, which in a few left the potential's cell as it was.", "In our tests the cohesive energies of 22 transition metals missed by 0.4 eV per atom on average, and a compound carries its elements' errors in proportion.", "The formation energy leaves out zero-point energy, which matters with so much hydrogen.", "An organic compound can lie far above the hull and still keep, since its bonds change only over high barriers.", "A label such as Cu1 counts that element's sites, in the structure's order.", "The formation energy is relative to fcc Cu, graphite, N₂ molecules, H₂ molecules and solid I₂.", "Our list of phases has no other structure of this formula, so none was compared.", "r²SCAN binds monovalent Cu in halides too weakly against divalent Cu and the metal, by 0.3 to 0.5 eV for each Cu atom in our tests against measurement. So it makes the real CuCl, CuBr and CuI unstable, and halides with less Cu too stable.", "r²SCAN+rVV10 puts Cu's and Ag's filled d levels too high, so such a compound's gap is typically 0.6 to 1.1 eV too narrow, and can close."], "values": {"formation_energy_eV_per_atom": -0.049, "energy_above_hull_meV_per_atom": 226, "cohesive_energy_eV_per_atom": 4.07, "band_gap_eV": 2.17, "gap_is_direct": false, "least_direct_gap_eV": 2.22, "density_g_per_cm3": 3.56, "volume_Å3_per_atom": 14.43, "magnetic_order": "none", "formation_energy_with_spin_orbit_eV_per_atom": -0.045, "band_gap_with_spin_orbit_eV": 2.14, "least_direct_gap_with_spin_orbit_eV": 2.18, "dimensions_of_bonding": 1, "is_polar": false, "nearest_neighbours_Å": {"C–H": 1.08, "N–N": 1.32, "Cu–N": 2.0, "Cu–I": 2.59}, "neighbours": {"Cu1 and Cu2": "1 N at 2.00 to 2.01 Å, 2 Cu at 2.54 to 2.68 Å and 3 I at 2.59 to 2.70 Å [CuNI₃, with angles of 94 to 126°]", "C1 and C2": "1 H at 1.08 Å, 1 N at 1.35 Å and 1 C at 1.38 Å (N–C–C 105 to 108°)", "C3": "3 H at 1.09 Å and 1 N at 1.45 Å", "N1": "2 N at 1.32 and 1.34 Å (107° apart) and 1 Cu at 2.01 Å", "N2": "1 N at 1.34 Å and 2 C at 1.35 and 1.45 Å", "N3": "1 N at 1.32 Å, 1 C at 1.35 Å (N–N–C 109°) and 1 Cu at 2.00 Å", "H1, H2, H3, H4 and H5": "1 C at 1.08 to 1.09 Å", "I1": "3 Cu (2 at 2.68 and 1 at 2.70 Å)", "I2": "3 Cu (2 at 2.59 and 1 at 2.68 Å)"}, "lowest_mixture_of_other_formulas": [{"formula": "NH4I", "space_group": "P4/nmm", "share_of_atoms": 0.5, "formation_energy_eV_per_atom": -0.499, "structure_is_from": "the Materials Project"}, {"formula": "C", "share_of_atoms": 0.2}, {"formula": "N2", "space_group": "P4_2/mnm", "share_of_atoms": 0.117, "formation_energy_eV_per_atom": -0.047, "structure_is_from": "the Materials Project"}, {"formula": "Cu", "share_of_atoms": 0.093}, {"formula": "Cu4I5", "space_group": "I-4", "share_of_atoms": 0.09, "formation_energy_eV_per_atom": -0.215, "structure_is_from": "OQMD"}], "energy_above_that_mixture_meV_per_atom": 226}, "measured": ["Measured at an unlisted temperature: a = 7.960 Å, b = 8.282 Å, c = 8.338 Å, α = 116.32°, β = 99.54° and γ = 104.15° (Wu et al., Crystal Growth & Design, 2008; COD 4503157). The relaxed volume is 4.5% smaller. In the measured cell, the relaxed fractional coordinates put the farthest atom 0.81 Å from its measured place.", "Measured: volume 15.11 Å³/atom (293 K, diffraction)."], "structure": {"cell": {"a": 7.745, "b": 8.319, "c": 8.13, "alpha": 115.98, "beta": 97.9, "gamma": 105.73}, "sites": [["Cu", "2i", 0.0944, -0.0126, 0.1316], ["Cu", "2i", 0.3445, 0.0102, 0.9377], ["C", "2i", -0.0006, 0.3454, 0.6275], ["C", "2i", 0.1684, 0.7255, 0.51], ["C", "2i", 0.2902, 0.2656, 0.61], ["N", "2i", 0.0003, 0.1157, 0.3545], ["N", "2i", 0.0986, 0.2434, 0.5375], ["N", "2i", 0.1627, 0.8647, 0.6746], ["H", "2i", 0.0544, 0.4562, 0.7764], ["H", "2i", 0.2899, 0.6868, 0.5001], ["H", "2i", 0.3005, 0.1243, 0.5468], ["H", "2i", 0.3257, 0.3306, 0.765], ["H", "2i", 0.3843, 0.3577, 0.5711], ["I", "2i", 0.2331, 0.3052, 0.1072], ["I", "2i", 0.3428, 0.8327, 0.1316]], "relaxed_in": "r²SCAN+rVV10", "before_relaxation": {"source": "a measured one from the Crystallography Open Database", "space_group": "P-1", "cell": {"a": 7.96, "b": 8.282, "c": 8.338, "alpha": 116.32, "beta": 99.54, "gamma": 104.15}, "sites": [["Cu", "2i", 0.0998, 0.0011, 0.1442], ["Cu", "2i", 0.339, 0.0052, 0.9215], ["C", "2i", 0.0025, 0.3619, 0.639], ["C", "2i", 0.16, 0.7185, 0.492], ["C", "2i", 0.301, 0.3082, 0.6229], ["N", "2i", 0.015, 0.1477, 0.3675], ["N", "2i", 0.1095, 0.275, 0.5494], ["N", "2i", 0.1506, 0.8456, 0.6567], ["H", "2i", 0.0354, 0.4572, 0.7648], ["H", "2i", 0.2635, 0.6907, 0.4721], ["H", "2i", 0.3117, 0.1978, 0.6287], ["H", "2i", 0.353, 0.4201, 0.7471], ["H", "2i", 0.3648, 0.3287, 0.5415], ["I", "2i", 0.2174, 0.296, 0.0803], ["I", "2i", 0.3535, 0.8533, 0.1394]]}}, "notes_on_the_results": {"notes": ["DFT reaches this structure both by itself and after a learned potential has taken the relaxation's first steps. No distortion of lower symmetry was looked for, except any that an order of spins or orbitals brings, so the crystal may be unstable against one.", "Through its 1 N and 3 I, each Cu shares edges with 2 Cu, and corners with 2 Cu (Cu–I–Cu 78 to 115°). That count leaves out C.", "The strongest bonds, judged by their lengths, form chains, and the shortest contact between those is N–H at 2.81 Å. Between atoms other than H it is N–N at 3.39 Å.", "No moments survive from a start with parallel spins.", "The band gap is indirect, from the zone-boundary point k = (0, 0.5, −0.5) to a point near k = (−0.32, 0.11, 0.34). The least direct gap lies at a point near k = (0, −0.36, 0.21). Here k is in the reciprocal axes of the conventional cell."]}, "run_times": {"relaxation_and_ground_state": ["The learned potential PET-MAD, first guess at the structure, which DFT may not use (30 atoms): 34 s on 4 vCPUs (AMD EPYC).", "r²SCAN+rVV10 single point, 3 runs (30 atoms): from 9 s (18 k-points) to 20 s (3×3×3 k-mesh, spin-polarised) on 16 vCPUs (AMD EPYC), summing to 45 s.", "r²SCAN+rVV10 relaxation, 3 runs (30 atoms): from 23 s (100 k-points, 2 steps) to 61 s (3×3×3 k-mesh, 21 steps) on 16 vCPUs (AMD EPYC), summing to 1.9 min.", "r²SCAN+rVV10 single point with band energies, 3 runs (30 atoms, 3×3×3 k-mesh): from 14 s (bands at 30 k-points) to 26 s (bands at 126 k-points) on 16 vCPUs (AMD EPYC), summing to 62 s.", "r²SCAN+rVV10+SOC single point with band energies (30 atoms, 18 k-points, bands at 16 k-points): 34 s on 16 vCPUs (AMD EPYC).", "Together these used 71 vCPU-minutes."]}}